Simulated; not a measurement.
{"formula": "PbBi2Nb2O9", "space_group": "I4/mmm", "property": "lattice thermal conductivity", "of": {"temperature_K": 300}, "method": {"name": "harmonic phonons by finite displacements in r²SCAN", "program": "Our DFT code for the forces and phonopy 4.13 for the interpolation, with our own scripts for the force constants and sums", "known_error": "In our tests of r²SCAN, 11 of 136 crystals with a measured structure had an imaginary mode, and in 7 crystals whose lowest mode was at 20i to 73i cm⁻¹, VASP's lay within 9 cm⁻¹ of it."}, "notes": ["The vibrations are calculated without spin–orbit coupling, which can shift them with such heavy atoms.", "The remaining notes are on the crystal's structure and ground state.", "A real form can lie above another if it is made at high pressure or temperature. DFT can also misrank two forms, as r²SCAN puts rutile above anatase, and hcp Co above bcc.", "The gap in r²SCAN is typically 20 to 30% too narrow, by our tests."], "caution": "Some of these results are doubtful; see the notes after them.", "values": {"conductivity_W_per_m_K": null}, "structure": {"cell": {"a": 3.917, "c": 24.678}, "sites": [["Pb", "2a", 0, 0, 0], ["Bi", "4e", 0, 0, 0.2007], ["Nb", "4e", 0, 0, 0.4119], ["O", "2b", 0, 0, 0.5], ["O", "4d", 0, 0.5, 0.25], ["O", "4e", 0, 0, 0.3363], ["O", "8g", 0, 0.5, 0.0803]], "relaxed_in": "r²SCAN", "starting_structure": "a calculated one from the Materials Project"}, "ground_state": {"method": "r²SCAN", "program": "our DFT code", "energy_above_hull_meV_per_atom": 29, "magnetic_order": "none"}, "notes_on_the_results": {"notes": ["No conductivity was calculated, since the Boltzmann equation needs every phonon to be real.", "There are imaginary modes at 4 of the 4 wavevectors that were calculated. The lowest calculated mode is 122i cm⁻¹ at Γ. It has 84% of its kinetic energy on O and 11% on Pb, and moves the atoms mostly perpendicular to c. O moves furthest. So the crystal would distort at 0 K, unless zero-point motion prevents it. Heat can make such a structure stable, which harmonic phonons can't show.", "The remaining notes are on the crystal's structure and ground state.", "Another structure of this formula, one from the Materials Project in space group Cmc2_1, lies 29 meV per atom below the crystal."]}, "run_times": {"this_property": ["Our DFT code, r²SCAN single point (14 atoms, 200 k-points): 21 s on 4 vCPUs (Intel Xeon).", "Our DFT code, r²SCAN single point, 43 runs: from 7 s (14 atoms, 200 k-points) to 68 s (28 atoms, 100 k-points) on 16 vCPUs, summing to 21 min.", "Our DFT code, r²SCAN DFPT permittivity and Born charges with their ground state (14 atoms, 100 k-points, further k-points of its own for the field's response): 34 s on 4 vCPUs (Intel Xeon Platinum 8259CL).", "phonopy, phonon spectrum and thermal properties from given force constants (14 atoms): 8 s on 4 vCPUs (Intel Xeon).", "phonopy, phonon density of states from given force constants (14 atoms): 3 s on 4 vCPUs (Intel Xeon).", "Together these used 5.6 vCPU-hours."]}}